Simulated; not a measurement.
{"formula": "Er2Co2Al", "space_group": "Immm", "property": "Bader charges", "method": {"name": "r²SCAN, with Bader's analysis of the density", "program": "our DFT code", "known_error": "In our tests on ten compounds of lanthanides with 4f in the core, our DFT code's charge on the lanthanide was 0.03 to 0.08 e higher than VASP's, and no other element's differed by more."}, "notes": ["A Bader charge is not an oxidation state: in a salt it's usually smaller, and in an alloy it also counts how the atoms share the space.", "Our own script averages the atoms' charges, and gives any maximum of the density on a bond between two like atoms of a non-metal or metalloid to those atoms.", "Electrons between the atoms, as in an electride, count as an atom's unless the density has a maximum there.", "The remaining notes are on the crystal's structure and ground state.", "Er is calculated as trivalent, with its 4f electrons held in the core, so their moment and levels are left out. Its PAW file is pslibrary's, regenerated with an added f projector that was set by agreement with VASP.", "r²SCAN puts the magnetic metals Cr, Fe and Co too low in energy beside many of their compounds, so one that has been made can seem unstable, most of all where that element is among its competing phases.", "r²SCAN can give a metal moments that are too large, or that the real one lacks, and can choose the wrong order."], "values": {"mean_charges_e": {"Er": 1.37, "Co": -1.57, "Al": 0.4}, "mean_basin_volumes_Å3": {"Er": 16.5, "Co": 20.9, "Al": 15.4}}, "structure": {"cell": {"a": 4.087, "b": 5.299, "c": 8.328}, "sites": [["Er", "4i", 0, 0, 0.2945], ["Co", "4g", 0, 0.2858, 0], ["Al", "2b", 0, 0.5, 0.5]], "relaxed_in": "r²SCAN", "starting_structure": "a calculated one from the Open Quantum Materials Database"}, "ground_state": {"method": "r²SCAN", "program": "our DFT code", "energy_above_hull_meV_per_atom": 5, "magnetic_order_without_4f_moments": "antiferromagnetic"}, "run_times": {"this_property": ["Our DFT code, r²SCAN single point with Bader charges (10 atoms, 576 k-points, spin-polarised): 25 s on 16 vCPUs (AMD EPYC)."]}}